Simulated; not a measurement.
{"formula": "Cs2HgSn3S8", "space_group": "P2_12_12_1", "property": "relaxed structure and ground state", "method": {"name": "BEEF-vdW", "program": "VASP 6.6.1", "in_general": "The crystal is relaxed with density functional theory in VASP, a plane-wave PAW code, using BEEF-vdW, a nonlocal van der Waals functional that was trained on molecules, solids and surfaces, with spin. DFT starts from a learned potential's guess (PET-MAD or PET-OMat) where that lies near the starting structure, and from the starting structure too where the guess goes far. A few collinear magnetic orders are tried wherever a moment survives, and the relaxation keeps the starting symmetry unless such an order lowers it. All this is at 0 K, for perfectly ordered crystals, without zero-point energy, spin–orbit coupling or a Hubbard U. VASP gives the energies, forces and stresses, and our own optimiser moves the atoms and the cell, with the stress corrected for the finite cutoff."}, "structure": {"cell": {"a": 7.933, "b": 13.234, "c": 18.447}, "sites": [["Cs", "4a", 0.2365, 0.1969, 0.1593], ["Cs", "4a", 0.2481, 0.1384, 0.5547], ["Hg", "4a", 0.029, 1.0015, 0.3504], ["Sn", "4a", 0.0217, 0.4763, 0.6511], ["Sn", "4a", 0.2285, 0.4368, 0.9833], ["Sn", "4a", 0.233, 0.4549, 0.32], ["S", "4a", -0.0052, 0.0908, 0.7418], ["S", "4a", 0.0121, 0.6009, 0.5497], ["S", "4a", 0.02, 0.8914, 0.2308], ["S", "4a", 0.029, 0.8822, 0.4645], ["S", "4a", 0.2224, 0.8706, 0.8536], ["S", "4a", 0.2311, 0.6249, 0.1556], ["S", "4a", 0.2342, 0.6155, 0.9441], ["S", "4a", 0.2381, 0.633, 0.3602]], "relaxed_in": "BEEF-vdW", "starting_structure": "a measured one from the Crystallography Open Database", "before_relaxation": {"space_group": "P2_12_12_1", "cell": {"a": 7.667, "b": 12.341, "c": 17.901}, "sites": [["Cs", "4a", 0.2379, 0.1837, 0.1593], ["Cs", "4a", 0.2458, 0.1368, 0.5541], ["Hg", "4a", 0.0301, 0.9951, 0.3503], ["Sn", "4a", 0.0148, 0.4811, 0.6516], ["Sn", "4a", 0.231, 0.4269, 0.9842], ["Sn", "4a", 0.2344, 0.4534, 0.3196], ["S", "4a", 0.0041, 0.0988, 0.7388], ["S", "4a", 0.0041, 0.6121, 0.5509], ["S", "4a", 0.0246, 0.8854, 0.2294], ["S", "4a", 0.0326, 0.871, 0.4628], ["S", "4a", 0.2288, 0.8666, 0.854], ["S", "4a", 0.231, 0.6222, 0.1593], ["S", "4a", 0.2383, 0.6161, 0.9473], ["S", "4a", 0.2402, 0.6425, 0.3586]]}}, "values": {"volume_Å3_per_atom": 34.58, "density_g_per_cm3": 3.7, "formation_energy_eV_per_atom": -0.642, "band_gap_eV": 1.8, "least_direct_gap_eV": 1.8, "magnetic_order": "none"}, "measured": ["Measured at an unlisted temperature: a = 7.667 Å, b = 12.341 Å and c = 17.901 Å (Morris et al., Chemistry of Materials, 2013; COD 4001814). The relaxed volume is 14.3% larger. In the measured cell, the relaxed fractional coordinates put every atom within 0.17 Å of its measured place. One Cs atom's nearest Cs in the measured crystal lies at 4.38 Å, and in the relaxed one those two lie 4.84 Å apart. Either the calculation or the measurement may be at fault, since published coordinates are often much less sure than the cell."], "notes_on_the_results": {"notes": ["Relaxed Cs₂HgSn₃S₈: space group P2_12_12_1, 56 atoms in the primitive cell, 34.58 Å³ per atom, 3.70 g/cm³", "Neighbours: Cs1 has 8 S at 3.71 to 4.27 Å [3 more S at 4.51 to 4.62 Å]. Cs2 has 9 S at 3.65 to 4.26 Å. Hg has 4 S (1 at 2.60, 2 at 2.63 and 1 at 2.64 Å) [HgS₄ tetrahedron, angles 101 to 114°]. Sn1, Sn2 and Sn3 have 4 S at 2.37 to 2.49 Å [SnS₄ tetrahedron, angles 95 to 118°]. S1, S2 and S8 have 2 Sn at 2.44 to 2.49 Å (85 to 102° apart) and 2 Cs at 3.88 to 4.27 Å. S3 and S5 have 1 Sn at 2.37 to 2.39 Å, 1 Hg at 2.60 to 2.64 Å (Sn–S–Hg 99 to 103°) and 2 Cs at 3.71 to 3.86 Å. S4 has 1 Sn at 2.37 Å, 1 Hg at 2.63 Å (Sn–S–Hg 98°) and 3 Cs (1 at 3.96, 1 at 4.16 and 1 at 4.18 Å). S6 has 1 Sn at 2.38 Å, 1 Hg at 2.63 Å (Sn–S–Hg 107°) and 1 Cs at 3.65 Å. S7 has 2 Sn at 2.47 and 2.49 Å (85° apart) and 3 Cs (1 at 3.84, 1 at 3.85 and 1 at 4.12 Å). The shortest Sn–Sn distance is 3.35 Å and Hg–Sn 3.78 Å.", "Formation energy: −0.642 eV per atom, from bcc Cs (space group Im-3m), fcc Hg (space group Fm-3m, not its usual form; BEEF-vdW hardly binds mercury, so this is a much expanded insulator, and not the metal), grey Sn (space group Fd-3m) and orthorhombic S₈ (space group Fddd).", "Magnetism: no moments survive from a start with parallel spins.", "Band gap (BEEF-vdW): 1.80 eV, direct, at Γ. The valence bands are as high at a point near k = (0.33, 0, 0), to within 0.01 eV. Here k is in the reciprocal axes of the conventional cell."]}, "run_times": {"this_calculation": ["The learned potential PET-MAD, first guess at the structure, which DFT may not use (56 atoms): 11 s on 4 vCPUs (Intel Xeon).", "VASP, BEEF-vdW single point, 2 runs (56 atoms): 16 min (4 k-points, spin-polarised, light settings) and 20 min (12 k-points) on 32 vCPUs (Intel Xeon).", "The learned potential PET-OMat, finite-difference Hessian to precondition DFT's relaxation (56 atoms): 17 s on 4 vCPUs (Intel Xeon).", "VASP, BEEF-vdW relaxation (56 atoms, 4 k-points, 5 steps): 48 min on 32 vCPUs (Intel Xeon).", "VASP, BEEF-vdW single point with band energies (56 atoms, 6 k-points, bands at 43 k-points): 2.2 h on 32 vCPUs (AMD EPYC).", "Together these used 116 vCPU-hours."]}}